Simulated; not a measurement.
{"formula": "La3NiInS7", "space_group": "P6_3", "property": "surface energy and band edges", "of": {"face": "(1 0 -1 0)", "termination": "half a plane of Ni, with S at 0.71 Å beneath it as cut"}, "method": {"name": "r²SCAN on a slab, with HSE06 for the band edges that are marked so", "program": "dft", "known_error": "Magnets with a gap are untested, and on ten faces of other crystals ionisation energies were on average 0.8 eV too low in r²SCAN and 0.4 eV off in HSE06, and up to 1.7 and 1.1 too low."}, "notes": ["The slab was started in the crystal's magnetic order, and no other was tried at the face.", "The band edges are the crystal's own, and leave out the face's states in the gap.", "The moments are sizes, for each element's outermost atoms, however deep those lie. Each is within a sphere whose radius is about 0.4 of its atom's shortest bond, so a change in that bond at the face changes the value by that alone.", "The cut leaves half of one plane on each side, and a face that ends in a whole plane can have very different values.", "The cut breaks 9.3 La–S (2.89 to 3.13 Å) and 9.3 Ni–S (2.46 to 2.56 Å) bonds per nm², for the two new faces together.", "The slab's atoms weren't shaken in DFT, so any distortion that orders the orbitals at the face may have been missed. In our tests with a U on six faces whose ions have a choice of orbitals, shaking lowered two surface energies, by 12 and 23%.", "The slab is bare and stoichiometric. A learned potential (PET-OMat) chose its cut and starting positions, from which r²SCAN relaxed it, with its middle held. A reconstruction may have been missed.", "The remaining notes are on the crystal's structure and ground state.", "r²SCAN can choose the wrong magnetic order, or give one to a crystal that really has none."], "caution": "Some of these results are doubtful; see the notes after them.", "structure": {"cell": {"a": 10.111, "c": 6.391}, "sites": [["La", "6c", 0.1541, 0.3734, 0], ["Ni", "2a", 0, 0, 0.3247], ["In", "2b", "1/3", "2/3", 0.4296], ["S", "2b", "1/3", "2/3", 0.806], ["S", "6c", 0.0809, 0.5642, 0.2648], ["S", "6c", 0.0939, 0.2203, 0.5874]], "relaxed_in": "r²SCAN", "starting_structure": "a measured one from the Crystallography Open Database", "slab": {"atoms": 72, "thickness_A": 26.3, "surface_cell": {"a": 6.39, "b": 10.11, "gamma": 90.0}}}, "values": {"surface_energy_J_per_m2": 0.65, "ionisation_energy_eV": 5.85, "electron_affinity_eV": 4.15, "ionisation_energy_hse06_eV": 6.28, "electron_affinity_hse06_eV": 3.32, "gap_at_face_eV": 1.0, "filled_surface_states_above_valence_top_eV": 0.14, "empty_surface_states_below_conduction_bottom_eV": 0.55, "tensile_surface_stress_averaged_over_directions_N_per_m": -0.3, "outer_atoms_move_out_from_slab_middle_A": {"Ni": -0.65}, "moment_within_spheres_of_topmost_atoms_μB": {"Ni": 1.28}, "their_moment_within_spheres_in_the_crystal_μB": {"Ni": 1.41}}, "ground_state": {"method": "r²SCAN", "program": "dft", "energy_above_hull_meV_per_atom": 8, "magnetic_order": "antiferromagnetic"}, "notes_on_the_results": {"notes": ["Those differ slightly, which adds to the error of any difference between the runs, and can by itself fail a check.", "Another cut of this face gives 0.62 J/m².", "The remaining notes are on the crystal's structure and ground state.", "Without a U, the gap in r²SCAN of a compound with moments on an open d shell can be several times too narrow."]}, "run_times": {"this_property": ["The learned potential PET-OMat, first guess at the structure, which DFT may not use (24 atoms): 8 s on 4 vCPUs (AMD EPYC).", "The learned potential PET-OMat, screening and relaxations of candidate slabs, 4 runs (at most 96 atoms): from 90 s (1 face) to 8.1 min (13 faces) on 16 vCPUs (AMD EPYC), summing to 16 min.", "r²SCAN relaxation in a fixed cell, 5 runs (spin-polarised, cell with vacuum): from 83 s (48 atoms, 6 k-points, 5 steps) to 2.9 min (72 atoms, 16 k-points, 5 steps) on 16 vCPUs (AMD EPYC), summing to 11 min.", "r²SCAN single point, 19 runs (spin-polarised): from 25 s (24 atoms, 28 k-points) to 16 min (72 atoms, 30 k-points, cell with vacuum) on 16 vCPUs (AMD EPYC), summing to 64 min.", "r²SCAN single point, 3 runs (24 atoms, spin-polarised): from 31 s (16 k-points) to 72 s (24 k-points) on 4 vCPUs (AMD EPYC), summing to 2.7 min.", "r²SCAN single point with band energies, 3 runs (72 atoms, spin-polarised, cell with vacuum): from 3.4 min (8 k-points, bands at 17 k-points) to 4.0 min (36 k-points, bands at 6 k-points) on 16 vCPUs (AMD EPYC), summing to 11 min.", "r²SCAN single point with band energies (24 atoms, 16 k-points, bands at 1 k-point, spin-polarised): 41 s on 4 vCPUs (AMD EPYC).", "HSE06 single point with band energies (24 atoms, 16 k-points, bands at 2 k-points, spin-polarised): 2.3 min on 16 vCPUs (AMD EPYC).", "HSE06 single point, 3 runs (48 atoms, 4 k-points, spin-polarised, cell with vacuum): 3.0 to 12 min each on 16 vCPUs (AMD EPYC), summing to 19 min.", "r²SCAN single point, 2 runs (72 atoms, spin-polarised, cell with vacuum): 3.9 min (4 k-points) and 23 min (36 k-points) on 16 vCPUs (AMD EPYC).", "r²SCAN relaxation in a fixed cell, 2 runs (spin-polarised, cell with vacuum, 7 steps): 7.6 min (48 atoms, 4 k-points) and 37 min (72 atoms, 9 k-points) on 16 vCPUs.", "Together these used 52 vCPU-hours.", "These runs were for 7 cuts of its faces together."]}}